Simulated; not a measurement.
{"formula": "Cu2MgO4", "space_group": "Fd-3m", "property": "orbital make-up of the electronic states", "method": {"name": "r²SCAN, with Löwdin's projections of the states", "program": "our DFT code", "known_error": "In our tests on 61 crystals, our DFT code and VASP agreed within 0.05 eV on a centre and 1 point on a share nine times in ten, but another choice of orbitals often changes a share by 10 to 60% of itself, and typically moves a centre by 0.1 eV, or by 0.3 for an early metal's d and 0.7 for a metal's p."}, "notes": ["Our DFT code projects the states on free atoms' orbitals, made orthogonal by Löwdin's method, and our own script averages over energy, so counts and shares are approximate.", "A shell's centre is the mean energy of the middle 80% of its filled states, over all its element's atoms, and its marks are the means around their 10% and 90% points. Its count includes its share of the bonds, so a formally empty shell has one too.", "What a shell has below the lowest energy that is counted, as in the 2s bands of N, O and F, is left out, so its count can be short.", "Energies are from the valence-band top, and states are counted down to −12 eV. A shell may have gaps between its marks, so its centre is a mean and needn't be a level. Weight in a distant band can pull a mark far out, and the centre too.", "The shares of the highest filled and the lowest empty state are means over any states that are degenerate with them. Those within 0.3 eV can differ, since a flatter band nearby can outweigh that state.", "The rest of the states lies in shells that aren't named, such as most elements' outer s, or in no orbital, as between the atoms. Most metals' empty p shells aren't projected on, so their neighbours' counts and shares take in part of that weight.", "The remaining notes are on the crystal's structure and ground state.", "r²SCAN can choose the wrong magnetic order, or give one to a crystal that really has none."], "caution": "The crystal's structure or ground state is in some doubt; see the notes after the results.", "values": {"filled_shells": {"Cu 3d": {"electrons_per_atom": 8.9, "centre_eV": -3.58, "lower_mark_eV": -5.8, "upper_mark_eV": -1.5}, "O 2p": {"electrons_per_atom": 5.2, "centre_eV": -3.04, "lower_mark_eV": -5.7, "upper_mark_eV": -0.7}}, "shares_within_0.3_eV_of_the_valence_band_top_percent": {"O 2p": 74, "Cu 3d": 25, "the rest": 1}, "shares_within_0.3_eV_of_the_conduction_band_bottom_percent": {"Cu 3d": 57, "O 2p": 32, "the rest": 11}, "shares_of_the_highest_filled_state_percent": {"O 2p": 75, "Cu 3d": 24, "the rest": 1}, "shares_of_the_lowest_empty_state_percent": {"Cu 3d": 62, "O 2p": 24, "the rest": 14}, "other_spins_edge_below_the_valence_band_top_eV": 0.6, "other_spins_edge_above_the_conduction_band_bottom_eV": 4.08, "top_and_bottom_have_opposite_spins": true}, "structure": {"origin_choice": 2, "cell": {"a": 8.295}, "sites": [["Cu", "16c", 0, 0, 0], ["Mg", "8b", 0.375, 0.375, 0.375], ["O", "32e", 0.2386, 0.2386, 0.2386]], "relaxed_in": "r²SCAN", "starting_structure": "a calculated one from the Materials Project"}, "ground_state": {"method": "r²SCAN", "program": "our DFT code", "energy_above_hull_meV_per_atom": 24, "magnetic_order": "ferromagnetic"}, "notes_on_the_results": {"notes": ["The remaining notes are on the crystal's structure and ground state.", "The crystal's relaxation began in space group C2/m with 14 atoms in the primitive cell, and ended within 0.03 Å of the higher symmetry of space group Fd-3m.", "Another structure of this formula, one from the Materials Project in space group I4_1/a, lies 12 meV per atom below the crystal.", "Without a U, the gap in r²SCAN of a compound with moments on an open d shell can be several times too narrow."]}, "run_times": {"this_property": ["Our DFT code, r²SCAN single point with density of states (14 atoms, 7×7×7 k-mesh, 14×14×14 k-mesh for the density of states, spin-polarised): 56 s on 16 vCPUs (Intel Xeon)."]}}